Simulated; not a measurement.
{"what": "the O 1s, Ti 2p and N 1s XPS lines at a defect", "defect": "O in place of N", "place": "4.3 Å inside the electrode from interface 1", "stack": "amorphous HfO₂ between TiN(001) electrodes with 5.2 more O per nm²", "series": ["XPS lines: O in place of N, in a stack of amorphous HfO₂ between TiN(001) electrodes with 5.2 more O per nm², by its depth"], "model": "The clean cell has 301 atoms and an area of 116 Å², with sides of 10.8 and 10.8 Å. It repeats the electrode and the oxide with no vacuum, so it's a shorted capacitor with two interfaces, whose outer planes of metal are 20.0 Å apart. The electrode is 5 atomic planes of rock-salt TiN(001). It has r²SCAN's lattice. The oxide has 6 O atoms beyond its formula for each interface. So thin a glass lies partly in layers along the electrodes. In r²SCAN this glass's bands lie about 0.3 eV higher in its middle than near its faces, which a charged defect feels. The learned potential PET-MAD melted the oxide and cooled it over 19 ps to its bulk's density, with springs that kept the electrode whole and the layers from mixing. r²SCAN took the lowest of 3 such stacks, tried 14 local disturbances on it (none of the last round lowered it by over 0.06 eV), and relaxed its atoms and period. It is one model, and a real interface has many structures. A barrier comes from a straight line through the oxide's inner potentials, extended towards the metal, though in a glass they can bend. ", "method": "XPS binding energies by ΔSCF in VASP 6.6.1, with plane waves to 420 eV and PAW potentials, in the meta-GGA r²SCAN, the meta-GGA LAK and the GGA PBEsol, each self-consistent. A binding energy is the total energy with one core electron taken from one atom, less the ground state's, with the atoms held. The valence electrons relax about the hole. The hole is spherical and has no spin, and the other core electrons are frozen, so there are no multiplets, spin–orbit splittings, satellites or widths. The structures were relaxed beforehand in our DFT code's r²SCAN. The runs have the one k-point (¼, ¼, 0), 0.2 eV of Gaussian smearing and no spin. The electron goes to the Fermi level, so the cell stays neutral. The hole's periodic images are removed by this study's own model of a Gaussian charge between grounded plates, with the oxide's calculated optical permittivity. The metal's electrons screen the hole, partly on its own atom, whose gain is counted in the bands within about 1 eV of the Fermi level. Holes are made only in the metal and within about 5.5 Å of it, since in so small a cell a further one and its images can pull the oxide's conduction band down to the Fermi level. The defect has the lowest form that a search found near its site, from starts that were built by rule or proposed by learned potentials. It's named as it was built, and its bonds show what it became. Only a few of the added and near atoms have a hole. Most near ones were picked for a bond to an added atom or for the largest change of their potential in our DFT code, so they aren't typical. The Fermi level sets its charge. Its own images are removed by that model too, with the static permittivity and a charge that is fitted to the far atoms' levels. The PAW files are Hf_sv_GW, N, O and Ti_sv. Where mixing didn't settle, a run went on by direct minimisation, and any error from FEXCP is that first try's.", "known_errors": "Against measurements, this study's HSE06 values (r²SCAN's at metals) were off on average by 0.32 eV (28.4%) in 55 shifts of atoms at interfaces or defects (with the right sign in 50 of the 51 of 0.3 eV or more), 0.33 eV (12.1%) in 16 shifts between layers (with the right sign in 16 of the 16 of 0.3 eV or more) and 0.42 eV (42% of a typical shift of 1 eV) in 38 lines counted from another element's or from a metal's Fermi level. Our marks are 25% with nine right signs in ten for each of the first two groups, and 0.5 eV for the third. By those, the first misses. Without GeO₂'s values, whose miss led us to change Ge's PAW file, the first group was 0.29 eV (26.6%) off, and the first misses. 49 more measured values have no calculated one. A measured peak's assignment to a bonding is itself often inferred, and some were measured on another shell, as Ga's and Ge's 3d. Of the shifts in the first two groups, O's 12 were 0.50 eV (32.1%) off. As a test of the frozen core, HSE06's shifts between gas molecules were set against all-electron ΔSCF in PySCF: O 1s was, on average over 15 shifts, 0.02 eV (1%) off; Ti 2p was, in one shift, 0.29 eV (7%) too large; N 1s was, on average over 5 shifts, 0.07 eV (2%) off. The oxide's binding energies include this model's interface dipole, and are probably too high: against 18 measurements, such stacks' barriers for electrons in our DFT code's HSE06 were 0.8 eV off on average (25%) with oxidised interfaces and 1.3 eV (42%) with stoichiometric ones, mostly too low. In r²SCAN, in two stacks on Ru, a 4 × 4 mesh of k-points lowered the metal's line by 0.12 to 0.13 eV, which can be most of a metal atom's shift, and six of the oxide's by up to 0.06 eV (6% of a shift of 1 eV). In four stacks, twice the area moved eight of the oxide's lines by −0.07 to +0.12 eV. It raised most those whose hole draws part of an electron into the oxide, as happens where the barrier is low. ", "notes": ["In r²SCAN this glass's bands lie about 0.3 eV higher in its middle than near its faces, which a charged defect feels. "], "conventions": "A shift is positive where the binding energy is higher, and counts from a layer's mean line in the clean stack: O 1s from that of the amorphous HfO₂ and Ti 2p and N 1s from that of the electrode. A mean line is that of the layer's regular inner atoms, with their mean initial state and the mean screening of up to three of them. In the oxide they are those 3 to 5.5 Å from the metal, which screens them more than it would a thick film, and so unevenly that this zero is uncertain by a few tenths of an eV. A shift's initial-state part is that of the core's Kohn–Sham level in the ground state, and its final-state part is the rest, which comes from how the hole is screened. Each binding energy is calculated as a difference from the same line in a gas, and put on an absolute scale by the measured O 1s at 539.9 eV in H₂O (as given in Huang, J. Chem. Theory Comput., 20, 7990, 2024), Ti 2p₃/₂ at 465.4 eV in TiCl₄ (as given in Kahk, Faraday Discuss., 236, 364, 2022) and N 1s at 405.56 eV in NH₃ (as given in Huang, J. Chem. Theory Comput., 20, 7990, 2024). A shift uses no measured value. Bader charges are our DFT code's, in r²SCAN, without the hole. Atoms keep their numbers in the clean stack. A depth counts from the plane that divides two layers, which an interface's own atoms can lie on either side of. Added atoms follow the last. A change is an atom's binding energy with the defect, less its own in the clean stack. Places in Å count from the defect's centre, with z across the layers.", "mean_lines_of_the_clean_stack": [{"line": "Ti 2p", "layer": "electrode", "inner_atoms": 13, "of_which_a_hole_counts_in_the_mean": 1, "shift_eV": "the zero", "Ti 2p₃/₂ binding energy from the Fermi level, eV": {"r²SCAN": 455.06, "LAK": 454.93, "PBEsol": 455.51}, "standard_deviation_of_their_initial_state_shifts_in_PBEsol_eV": 0.03}, {"line": "N 1s", "layer": "electrode", "inner_atoms": 13, "of_which_a_hole_counts_in_the_mean": 1, "shift_eV": "the zero", "N 1s binding energy from the Fermi level, eV": {"r²SCAN": 397.29, "LAK": 397.24, "PBEsol": 397.5}, "standard_deviation_of_their_initial_state_shifts_in_PBEsol_eV": 0.02}, {"line": "O 1s", "layer": "amorphous HfO₂", "inner_atoms": 31, "of_which_a_hole_counts_in_the_mean": 3, "shift_eV": "the zero", "O 1s binding energy from the Fermi level, eV": {"r²SCAN": 530.04, "LAK": 530.01, "PBEsol": 530.18}, "standard_deviation_of_their_initial_state_shifts_in_PBEsol_eV": 0.27, "part of the line that is screening by the other layers, in the continuum model, eV": -0.31}], "the_same_atoms_in_the_clean_stack": [{"atom": "Ti101", "place": "2.2 Å into the electrode from the electrode's outer plane at interface 1", "bonds_angstrom": {"N99": 2.088, "N91": 2.091, "N121": 2.104, "N98": 2.118, "N69": 2.124, "N90": 2.14}, "bader_charge": 1.91, "Ti 2p shift, eV": {"r²SCAN": 0.26, "LAK": 0.29, "PBEsol": 0.19}, "parts_of_PBEsol's_shift_eV": {"initial_state": 0.16, "final_state": 0.03}, "Ti 2p₃/₂ binding energy from the Fermi level, eV": {"r²SCAN": 455.32, "LAK": 455.22, "PBEsol": 455.7}}, {"atom": "N90", "place": "2.1 Å into the electrode from the electrode's outer plane at interface 1", "bonds_angstrom": {"Ti100": 2.082, "Ti95": 2.09, "Ti94": 2.134, "Ti72": 2.134, "Ti101": 2.14, "Ti124": 2.328}, "bader_charge": -1.79, "N 1s shift, eV": {"r²SCAN": -0.39, "LAK": -0.41, "PBEsol": -0.37}, "parts_of_PBEsol's_shift_eV": {"initial_state": -0.29, "final_state": -0.08}, "N 1s binding energy from the Fermi level, eV": {"r²SCAN": 396.9, "LAK": 396.83, "PBEsol": 397.13}}], "with_the_defect": [{"place": "4.3 Å into the electrode from the electrode's outer plane at interface 1", "new_bonds_angstrom": {"Ti49–O302": 2.21, "Ti72–O302": 2.2, "Ti73–O302": 2.19, "Ti76–O302": 2.19, "Ti77–O302": 2.21, "Ti101–O302": 2.24}, "atoms_with_a_hole": [{"atom": "O302", "which": "added", "place": "4.3 Å into the electrode from the electrode's outer plane at interface 1", "bonds_angstrom": {"Ti76": 2.19, "Ti73": 2.191, "Ti72": 2.197, "Ti77": 2.205, "Ti49": 2.208, "Ti101": 2.239}, "bader_charge": -1.47, "O 1s shift, eV": {"r²SCAN": 1.48, "LAK": 1.52, "PBEsol": 1.36}, "parts_of_PBEsol's_shift_eV": {"initial_state": 2.21, "final_state": -0.85}, "O 1s binding energy from the Fermi level, eV": {"r²SCAN": 531.52, "LAK": 531.53, "PBEsol": 531.54}}, {"atom": "Ti101", "which": "bonded to the added O", "place": "2.0 Å into the electrode from the electrode's outer plane at interface 1", "bonds_angstrom": {"N121": 1.963, "N91": 2.084, "N99": 2.085, "N98": 2.111, "N90": 2.128, "O302": 2.239}, "bader_charge": 1.94, "Ti 2p shift, eV": {"r²SCAN": 0.42, "LAK": 0.46, "PBEsol": 0.33}, "parts_of_PBEsol's_shift_eV": {"initial_state": 0.32, "final_state": 0.01}, "Ti 2p₃/₂ binding energy from the Fermi level, eV": {"r²SCAN": 455.48, "LAK": 455.39, "PBEsol": 455.83}, "change_eV": {"r²SCAN": 0.16, "LAK": 0.16, "PBEsol": 0.13}, "parts_of_PBEsol's_change_eV": {"initial_state": 0.16, "final_state": -0.03}}, {"atom": "N90", "which": "3.0 Å from the defect's centre", "place": "2.1 Å into the electrode from the electrode's outer plane at interface 1", "bonds_angstrom": {"Ti100": 2.076, "Ti95": 2.08, "Ti101": 2.128, "Ti72": 2.132, "Ti94": 2.146, "Ti124": 2.335}, "bader_charge": -1.8, "N 1s shift, eV": {"r²SCAN": -0.29, "LAK": -0.3, "PBEsol": -0.27}, "parts_of_PBEsol's_shift_eV": {"initial_state": -0.22, "final_state": -0.05}, "N 1s binding energy from the Fermi level, eV": {"r²SCAN": 397.0, "LAK": 396.94, "PBEsol": 397.23}, "change_eV": {"r²SCAN": 0.1, "LAK": 0.1, "PBEsol": 0.1}, "parts_of_PBEsol's_change_eV": {"initial_state": 0.07, "final_state": 0.03}}], "near_atoms_angstrom": {"O302": [0.0, 0.0, 0.0], "Ti76": [0.42, -2.15, -0.02], "Ti73": [-0.42, 2.15, 0.01], "Ti72": [2.16, 0.42, 0.02], "Ti77": [-2.17, -0.41, -0.07], "Ti49": [0.03, 0.02, -2.21], "Ti101": [-0.03, 0.0, 2.24], "N99": [-2.07, -0.41, 2.08], "N61": [1.65, 2.48, 0.0], "N68": [2.48, -1.65, -0.02], "N75": [-1.66, -2.48, -0.04], "N70": [-2.49, 1.65, -0.02], "N38": [2.06, 0.41, -2.13], "N39": [-0.41, 2.06, -2.13], "N98": [0.4, -2.06, 2.13], "N91": [-0.42, 2.05, 2.14], "N90": [2.06, 0.42, 2.15]}, "PBEsol's initial-state changes of the near atoms' lines, with no hole, eV": {"Ti76 2p": 0.02, "Ti73 2p": 0.03, "Ti72 2p": 0.02, "Ti77 2p": 0.02, "Ti49 2p": 0.13, "Ti101 2p": 0.16, "N99 1s": 0.07, "N61 1s": 0.04, "N68 1s": 0.05, "N75 1s": 0.04, "N70 1s": 0.05, "N38 1s": 0.05, "N39 1s": 0.06, "N98 1s": 0.07, "N91 1s": 0.07, "N90 1s": 0.07}}], "agreement_of_the_functionals_on_the_changes": {"margin": 0.1, "all methods": {"on_each_atom's_sign": {"agree": 1, "disagree": 0, "too_close_to_tell": 1}, "on_each_pair's_order": {"agree": 0, "disagree": 0, "too_close_to_tell": 1}}, "LAK against r²SCAN": {"on_each_atom's_sign": {"agree": 1, "disagree": 0, "too_close_to_tell": 1}, "on_each_pair's_order": {"agree": 0, "disagree": 0, "too_close_to_tell": 1}, "mean_difference": 0.0, "mean_absolute_difference_as_percent_of_the_mean_size": 0.0, "mean_absolute_difference_in_changes_between_atoms_as_percent_of_their_mean_size": null}, "PBEsol against r²SCAN": {"on_each_atom's_sign": {"agree": 1, "disagree": 0, "too_close_to_tell": 1}, "on_each_pair's_order": {"agree": 0, "disagree": 0, "too_close_to_tell": 1}, "mean_difference": -0.015, "mean_absolute_difference_as_percent_of_the_mean_size": 11.5, "mean_absolute_difference_in_changes_between_atoms_as_percent_of_their_mean_size": null}}, "median minutes for one hole on 32 CPUs, with each functional starting from the last one's orbitals": {"PBEsol": 12.9, "r²SCAN": 9.7, "LAK": 9.2}, "run_times": ["single points of the ground state in VASP, in PBEsol, then r²SCAN, then LAK, 2 runs (301 atoms): 1,731 to 3,814 s each on 32 vCPUs (AMD EPYC).", "single points with a core hole in VASP, in PBEsol, then r²SCAN, then LAK, 10 runs (301 atoms): 1,499 to 3,103 s each on 32 vCPUs (AMD EPYC, Intel Xeon)."]}